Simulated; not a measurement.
{"formula": "Ce3AlTiS7", "space_group": "P6_3", "property": "a calculation that gave no result", "of": {"calculation": "a slab", "settings": {"faces": 3, "most_electrons": 3000, "hybrid_electrons": 1200, "states": true, "thickness": 12, "hybrid": true}, "face": "(1 1 -2 0)"}, "method": {"name": "a slab, for the crystal as relaxed in r²SCAN", "program": "dft"}, "notes": ["The remaining notes are on the crystal's structure and ground state.", "r²SCAN leaves the 4f electron of trivalent Ce at the Fermi level, which can make an insulator a metal. A partly filled 4f shell has several states in r²SCAN, and a calculation can end in one that is up to 0.1 eV per atom above the lowest.", "Beside the open 4f shell of trivalent Ce, Eu or Yb, the gap in r²SCAN usually opens at the 4f levels, and was 4 to 8 times too narrow in our tests on five oxides.", "r²SCAN can choose the wrong magnetic order, or give one to a crystal that really has none."], "caution": "The crystal's structure or ground state is in some doubt; see the notes after the results.", "structure": {"cell": {"a": 10.012, "c": 6.268}, "sites": [["Ce", "6c", 0.1491, 0.3776, 0], ["Al", "2b", "1/3", "2/3", 0.4245], ["Ti", "2a", 0, 0, 0.3288], ["S", "2b", "1/3", "2/3", 0.7813], ["S", "6c", 0.0933, 0.2289, 0.5812], ["S", "6c", 0.0976, 0.5755, 0.2805]], "relaxed_in": "r²SCAN", "starting_structure": "a calculated one from the Materials Project"}, "ground_state": {"method": "r²SCAN", "program": "dft", "energy_above_hull_meV_per_atom": 0, "magnetic_order": "ferromagnetic", "kind_of_order_is_decided_in_this_method": false}, "notes_on_the_results": {"notes": ["The slab of (1 1 -2 0) gave no values. A run needed more time or memory than it was given.", "The remaining notes are on the crystal's structure and ground state.", "The magnetic order is undecided, since an order that lay near or below parallel spins in rougher runs has no final run on this structure.", "A distortion to a lower symmetry strains the crystal by up to 0.3% and shifts atoms by up to 0.04 Å, which is averaged out in the structure that is given."]}, "run_times": {"this_calculation": ["The learned potential PET-OMat, first guess at the structure, which DFT may not use (24 atoms): 9 s on 4 vCPUs (AMD EPYC).", "The learned potential PET-OMat, screening and relaxations of candidate slabs, 5 runs: from 62 s (at most 96 atoms, 1 face) to 4.2 min (at most 96 atoms, 13 faces) on 16 vCPUs, summing to 9.1 min.", "r²SCAN relaxation in a fixed cell, 7 runs (spin-polarised, cell with vacuum): from 6.5 min (48 atoms, 12 k-points, 7 steps) to 35 min (96 atoms, 6 k-points, 11 steps) on 16 vCPUs, summing to 2.4 h.", "r²SCAN single point, 11 runs (spin-polarised): from 2.5 min (24 atoms, 60 k-points) to 27 min (96 atoms, 9 k-points, cell with vacuum) on 16 vCPUs, summing to 2.5 h.", "r²SCAN single point, 2 runs (96 atoms, 30 k-points, spin-polarised, cell with vacuum): 39 to 63 min each on 32 vCPUs (Intel Xeon).", "r²SCAN single point with band energies, 4 runs (spin-polarised): from 3.3 min (24 atoms, 45 k-points, bands at 1 k-point) to 27 min (96 atoms, 9 k-points, bands at 14 k-points, cell with vacuum) on 16 vCPUs (Intel Xeon), summing to 67 min.", "HSE06 single point with band energies, with its SCF unconverged, 4 runs (24 atoms, 18 k-points, bands at 11 k-points, spin-polarised): 2.1 to 14 min each on 32 vCPUs (Intel Xeon), summing to 24 min.", "PBEsol+U single point, with its SCF unconverged (24 atoms, 8 k-points, spin-polarised): 6.2 min on 16 vCPUs (Intel Xeon).", "PBEsol+U single point, with its SCF unconverged (24 atoms, 8 k-points, spin-polarised): 19 min on 4 vCPUs (Intel Xeon).", "PBEsol+U single point (24 atoms, 8 k-points, spin-polarised): 13 min on 16 vCPUs (Intel Xeon).", "PBEsol+U single point (24 atoms, 8 k-points, spin-polarised): 2.4 min on 4 vCPUs (Intel Xeon).", "PBEsol+U search for the lowest filling of the orbitals (24 atoms, 8 k-points, spin-polarised, light settings): 8.6 min on 16 vCPUs (Intel Xeon).", "r²SCAN relaxation in a fixed cell, with its SCF unconverged, 2 runs (72 atoms, 18 k-points, spin-polarised, cell with vacuum): 5.6 to 7.3 h each on 16 vCPUs (Intel Xeon).", "r²SCAN relaxation in a fixed cell, out of memory (72 atoms, 18 k-points, spin-polarised, cell with vacuum): 4 s on 32 vCPUs (Intel Xeon).", "Together these used 382 vCPU-hours."]}}